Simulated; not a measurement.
{"formula": "Ca2Pt2O7", "space_group": "Fd-3m", "property": "electric field gradients and quadrupole couplings", "method": {"name": "r²SCAN", "program": "dft", "known_error": "In our tests on 74 crystals, none a known magnet or with a U, 83 quadrupole couplings lay typically 10% from the measured ones, but small ones can be far off, and in four salts with nearly degenerate d orbitals Fe's Mössbauer splittings were mostly 1.6 to 3 times too large."}, "notes": ["The gradients are for atoms at rest. Vzz is the tensor's principal value of largest size. A coupling is the size of eQVzz/h, for the isotope's tabulated quadrupole moment Q (Stone, IAEA, INDC(NDS)-0833, 2021). A site's number counts its element's sites in the structure's order.", "Spin–orbit coupling is left out, which can move the gradients at and beside Pt. In our tests it moved some heavy elements' by next to nothing, and Bi's in Bi₂Se₃ by over half.", "The gradients are those of the magnetic state, whose order, uneven filling of the orbitals or slight distortion can give a site a gradient or an asymmetry that the structure's symmetry forbids. Where it makes a site's atoms differ, the largest is given. An NQR line leaves out the hyperfine field of that order, which would split it.", "The remaining notes are on the crystal's structure and ground state.", "Without a U, r²SCAN can turn an insulating oxide or halide with moments into a metal.", "The magnetic orders were compared without spin–orbit coupling, which is strong on Pt, and can change which is lowest.", "r²SCAN can give a metal moments that are too large, or that the real one lacks, and can choose the wrong order."], "caution": "Some of these results are doubtful; see the notes after them.", "structure": {"origin_choice": 2, "cell": {"a": 10.218}, "sites": [["Ca", "16c", 0, 0, 0], ["Pt", "16d", 0.5, 0.5, 0.5], ["O", "8a", 0.125, 0.125, 0.125], ["O", "48f", 0.4213, 0.125, 0.125]], "relaxed_in": "r²SCAN", "starting_structure": "a calculated one from the Alexandria database"}, "values": {"sites": {"Ca": {"Vzz_1e21_V_per_m2": -6.17, "asymmetry": 0.0, "isotope": "43Ca", "quadrupole_coupling_size_MHz": 6.09, "highest_NQR_line_MHz": 1.31}, "Pt": {"Vzz_1e21_V_per_m2": null}, "O1": {"Vzz_1e21_V_per_m2": 0.0}, "O2": {"Vzz_1e21_V_per_m2": 12.3, "asymmetry": 0.5, "Vzz_axis": "along ⟨110⟩", "isotope": "17O", "quadrupole_coupling_size_MHz": 7.59, "highest_NQR_line_MHz": 2.18}}}, "ground_state": {"method": "r²SCAN", "program": "dft", "energy_above_hull_meV_per_atom": 39, "magnetic_order": "ferromagnetic"}, "notes_on_the_results": {"notes": ["In 10²¹ V/m², Vzz comes out as −5.35 (asymmetry 0.00) at Pt. That isn't given as a value, since it's what is left of large parts that cancel, on which our codes have disagreed.", "By Löwdin's projections, O2's p orbital along the axis of Vzz holds 1.45 electrons, and the two across it 1.72 each on average. These counts move charge from anions to cations, so they compare only between sites with like neighbours, and to about 0.03 electron. In our tests such counts followed large changes of a gradient, but not always those of about 10%.", "At Ca, a coarser mesh of k-points may change the gradient by up to a quarter, or by 0.04 × 10²¹ V/m² where it is small.", "The remaining notes are on the crystal's structure and ground state.", "The Pt ions lie on a symmetry axis and, by a rough count from the net moment, may have their d level partly filled. Uniform strains that split it led to no clearly lower state, but no run started from a Jahn–Teller distortion that alternates from ion to ion. So r²SCAN could have missed a gap that needs such a distortion, or an order of the orbitals or charges."]}, "run_times": {"this_property": ["r²SCAN single point with electric field gradients, 2 runs (22 atoms, spin-polarised): 18 s (7×7×7 k-mesh) and 27 s (9×9×9 k-mesh) on 16 vCPUs (AMD EPYC).", "r²SCAN single point (22 atoms, 432 k-points, spin-polarised): 23 s on 16 vCPUs (AMD EPYC).", "Together these used 18 vCPU-minutes."]}}